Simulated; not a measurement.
{"formula": "Zr2Ni6Rh", "space_group": "C2/m", "property": "relaxed structure and formation energy", "method": {"name": "r²SCAN", "program": "dft", "known_error": "On magnetic metals in our tests, it missed measured formation enthalpies by 0.08 eV per atom and volumes by 2% on average. Its competing phases and elements may have used any of our builds. Put on one zero, their energies agreed within 0.13 meV per atom in nine of ten, but about one magnetic run in fifty ended in another state."}, "notes": ["A learned potential took the relaxation's first steps, and DFT finished it. No distortion of lower symmetry was looked for, except any that an order of spins or orbitals brings, so the crystal may be unstable against one.", "The hull is built from a list of measured and predicted phases of these elements, in the same method. Most of those were relaxed by a learned potential and then loosely by DFT, which in a few left the potential's cell as it was.", "In our tests the cohesive energies of 22 transition metals missed by 0.4 eV per atom on average, and a compound carries its elements' errors in proportion.", "The states at the Fermi level are averaged over about 0.1 eV.", "A label such as Ni1 counts that element's sites, in the structure's order.", "The formation energy is relative to ω-Zr (lower in r²SCAN than its usual form), ferromagnetic fcc Ni and fcc Rh.", "Our list of phases has no other structure of this formula, so none was compared."], "caution": "Some of these results are doubtful; see the notes after them.", "values": {"formation_energy_eV_per_atom": -0.409, "energy_above_hull_meV_per_atom": 39, "cohesive_energy_eV_per_atom": 5.38, "band_gap_eV": 0.0, "states_at_fermi_level_per_eV_per_atom": 0.91, "unenhanced_sommerfeld_coefficient_mJ_per_K2_per_mol_of_atoms": 2.13, "density_g_per_cm3": 8.92, "volume_Å3_per_atom": 13.18, "magnetic_order": "ferromagnetic", "kind_of_order_is_decided_in_this_method": false, "net_moment_μB_per_formula_unit": 1.07, "dimensions_of_bonding": 3, "is_polar": false, "nearest_neighbours_Å": {"Ni–Ni": 2.32, "Ni–Rh": 2.41, "Zr–Ni": 2.72}, "neighbours": {"Zr": "12 Ni at 2.72 to 2.95 Å, 2 Rh at 2.83 and 2.88 Å and 2 Zr at 3.27 and 3.33 Å", "Ni1": "6 Ni (2 at 2.32, 2 at 2.48 and 2 at 2.49 Å), 2 Rh at 2.41 Å and 4 Zr (2 at 2.92 and 2 at 2.95 Å) [icosahedron]", "Ni2": "7 Ni at 2.37 to 2.88 Å, 1 Rh at 2.54 Å and 4 Zr at 2.72 to 2.83 Å", "Rh": "8 Ni (4 at 2.41 and 4 at 2.54 Å) and 4 Zr (2 at 2.83 and 2 at 2.88 Å) [icosahedron]"}, "lowest_mixture_of_other_formulas": [{"formula": "Zr2Ni7", "space_group": "C2/m", "share_of_atoms": 0.5, "formation_energy_eV_per_atom": -0.402, "structure_is_from": "the Materials Project"}, {"formula": "ZrNi2Rh", "space_group": "P4/mmm", "share_of_atoms": 0.333, "formation_energy_eV_per_atom": -0.551, "structure_is_from": "Alexandria"}, {"formula": "ZrNi4Rh", "space_group": "F-43m", "share_of_atoms": 0.167, "formation_energy_eV_per_atom": -0.376, "structure_is_from": "Alexandria"}], "energy_above_that_mixture_meV_per_atom": 39}, "structure": {"cell": {"a": 4.635, "b": 8.471, "c": 6.297, "beta": 106.37}, "sites": [["Zr", "4i", 0.3872, 0, 0.7241], ["Ni", "4e", 0.25, 0.25, 0], ["Ni", "8j", 0.1298, 0.1699, 0.3465], ["Rh", "2a", 0, 0, 0]], "relaxed_in": "r²SCAN", "before_relaxation": {"source": "a calculated one, made by putting other elements into a structure from the Materials Project or the Crystallography Open Database and relaxing it with the learned potential PET-OMat", "space_group": "C2/m", "cell": {"a": 4.675, "b": 8.48, "c": 6.309, "beta": 105.78}, "sites": [["Zr", "4i", 0.3888, 0, 0.7255], ["Ni", "4e", 0.25, 0.25, 0], ["Ni", "8j", 0.1276, 0.1697, 0.3465], ["Rh", "2a", 0, 0, 0]]}}, "notes_on_the_results": {"notes": ["The magnetic order is undecided, since the lowest states are too close to rank with confidence. DFT often gives a metal weak moments that the real one lacks, so this one's may not be real."]}, "run_times": {"relaxation_and_ground_state": ["r²SCAN single point, 4 runs (9 atoms): from 12 s (320 k-points, light settings) to 26 s (81 k-points, spin-polarised) on 4 vCPUs (AMD EPYC), summing to 66 s.", "r²SCAN single point, 41 runs: from 10 s (9 atoms, 320 k-points, spin-polarised, light settings) to 60 s (18 atoms, 160 k-points, spin-polarised, light settings) on 16 vCPUs (AMD EPYC), summing to 16 min.", "r²SCAN relaxation, 3 runs (9 atoms): from 13 s (324 k-points, 5 steps) to 36 s (756 k-points, spin-polarised, 4 steps) on 16 vCPUs (AMD EPYC), summing to 69 s.", "r²SCAN single point with band energies (9 atoms, 756 k-points, bands at 509 k-points, spin-polarised): 38 s on 16 vCPUs (AMD EPYC).", "Together these used 4.8 vCPU-hours."]}}